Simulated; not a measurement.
{"property": "binding of a point defect to a dislocation", "host": "GaN", "host_structure": "wurtzite", "dislocation": "threading screw (c-type) dislocation", "burgers_vector": "[0001], 5.18 Å long", "line": "[0001]", "form": "a bonding that the learned potential proposed", "defect": "interstitial O", "series": ["Interstitials at the threading screw (c-type) dislocation in GaN, by defect", "Interstitial O at the dislocations of GaN, by dislocation"], "definition": "The defect's energy in the perfect crystal less that at its best place found at the core, each over the same cell without it, so that a positive value means attraction. The defect is defined by the atoms added and removed, and may take any shape. The main value has the Fermi level at the middle of each method's own gap, and on each side the charge that HSE06 makes stable there, among those found. The cores' own bands keep their filling.", "cell": "A periodic cell of 672 atoms, 10.4 Å long along the line, has two straight dislocations of opposite sign. Each lies 18 Å from the nearest other, and the cell was strained to cancel its mean stress, except along the line. One dislocation takes the defect.", "method": "Plane-wave PAW DFT in our DFT code, at 0 K, with no vibrations or spin–orbit coupling. Every run has a cutoff of 330 eV (the middle of its fade, and below the program's default for many elements) and Gaussian smearing of 0.01 eV. r²SCAN relaxed the structures, at its own lattice. The values in HSE06 and a dielectric-dependent r²SCAN hybrid (18.4% exact exchange, which is 1/ε∞ in r²SCAN) are single points on those. Each supercell's energy follows our DFT code's search for lower electronic states, magnetic ones included. The reference is a perfect supercell of 672 atoms with the same length along the line. Forces are under 0.02 eV/Å, at the k-point (¼, ¼, ¼). Charged cells have Kumagai and Oba's correction, with r²SCAN's static permittivity (a mean of 9.9), and the two cells are aligned by the potential at the atoms farthest from the cores. A charge counts only where our own test finds its carriers bound to the defect, and not spread through the cell or along a core. A carrier that only a hybrid's own relaxation would trap is missed.", "search": "At the core the learned potential PET-MAD made 96 relaxations, from unlike hollows and other places and from random leaps. At each charge of the main search another learned potential relaxed 76 starts. In 224 more in all, the interstitial had changed places with a near atom. DFT relaxed 37 structures: the lowest of those, and at other charges its own lowest and some with a bond opened. The perfect crystal was searched likewise, with 24 in DFT.", "known_errors": "This kind of calculation missed its small check against measurements. In Si, r²SCAN binds neutral O 44% and neutral B 90% more strongly than measured, and neutral Au 53% more weakly, though measurements average over sites. A weaker check of sites, mostly against images of nitride alloys, passed with 9 of 10: in eight cases in GaN, AlN and diamond (four from one experiment) r²SCAN puts the solute on the observed side of the core, as its size alone would, and in GaN it picks the dislocation that gathers more Al, but not the one that gathers more Mg. Binding energies in other hosts, and the charge levels, are unchecked. In 15 repeats, a cell with 1.8 times the atoms changed r²SCAN's binding by 0.025 eV (3%) on average, and by up to 0.08 eV (20%) for a charged dopant in GaAs. In 5, a longer line changed it by 0.016 eV (1%) on average. In 29 random cases, two searches from different seeds, one twice as wide and neither with exchanges of atoms, gave main values within 0.05 eV in 25. For a vacancy and an interstitial in SiC they differed by 0.6 and 0.7 eV (19 and 66%). In 6 cases the energy at some charge differed by over 0.1 eV, so the other charges and the levels are less sure. On 67 bindings in 14 semiconductors, r²SCAN in VASP differed by 0.024 eV (2%) on average, and at most by 0.18 eV (43%), for Cu in InP. That leaves out five in which VASP ended in another spin state, and those in which it gave no value. In 58 tests of r²SCAN, PBEsol and RPBE on small cells, these settings gave forces within 0.5% of those at 600 eV with the default cores.", "doubts": ["Some of these results are doubtful; see the notes after them."], "charge": {"at_the_core": 1, "in_the_perfect_crystal": 0}, "binding_energy_eV": {"r²SCAN": 3.84, "HSE06": 4.02, "dielectric-dependent r²SCAN hybrid": 4.14}, "agreement": "All find attraction. They span 0.30 eV, or 7% of their mean size.", "by_charge": {"+2": {"r²SCAN at the core": "3 Ga at 1.85–1.91 Å, 0.0 μB", "r²SCAN in the perfect crystal": "4 Ga at 2.02–2.04 Å, 2.0 μB", "binding_eV": {"r²SCAN": 4.12, "HSE06": 4.22}}, "+1": {"r²SCAN at the core": "3 Ga at 1.85–1.90 Å, 1.0 μB", "r²SCAN in the perfect crystal": "4 Ga at 1.97–2.12 Å, 1.0 μB", "binding_eV": {"r²SCAN": 4.02, "HSE06": 4.13}}, "0": {"r²SCAN at the core": "3 Ga at 1.84–1.90 Å, 0.0 μB", "r²SCAN in the perfect crystal": "1 N + 2 Ga at 1.46–1.93 Å, 0.0 μB", "binding_eV": {"r²SCAN": 3.73, "HSE06": 3.78}}, "−1": {"r²SCAN at the core": "3 Ga at 1.85–1.97 Å, 1.0 μB, and metastable, as freeing carriers to a band gains 0.14 eV", "r²SCAN in the perfect crystal": "3 Ga + 1 N at 1.81–2.12 Å, 1.0 μB, and metastable, as freeing carriers to a band gains 0.37 eV"}, "−2": {"r²SCAN at the core": "3 Ga at 1.84–1.94 Å, 0.0 μB", "r²SCAN in the perfect crystal": "3 Ga at 1.88 Å, 0.0 μB", "binding_eV": {"r²SCAN": 3.36, "HSE06": 3.48}}}, "charge_levels": {"about": "Transitions between the charges that count, in eV above the perfect crystal's valence edge, so with no shallow, hydrogen-like ones. HSE06 has only the charges that r²SCAN makes stable, or nearly so, in or near its gap, at the core or in the crystal. The core's are given only within the window in which the clean core stays neutral, as judged by the clean array's bands and by opening a bond to trap two carriers, with like trials of one.", "r²SCAN": {"crystal's_gap": 2.37, "in_the_perfect_crystal": {"+2/+1": 0.99, "+1/0": 1.01, "0/−2": 2.14}, "window": [1.02, 2.25], "at_the_core": {"+2/+1": 1.09, "+1/0": 1.29}, "binding_eV_with_the_Fermi_level_at_the_window's_ends": [4.07, 3.51]}, "HSE06": {"crystal's_gap": 3.21, "in_the_perfect_crystal": {"+2/+1": 1.5, "+1/0": 1.5, "0/−2": 2.81}, "window": [1.36, 3.07], "at_the_core": {"+2/+1": 1.59, "+1/0": 1.85, "0/−2": 2.96}, "binding_eV_with_the_Fermi_level_at_the_window's_ends": [4.22, 3.48]}}, "by_place": {"about": "r²SCAN's binding at each unlike place that it relaxed, with the charge 0 there and in the perfect crystal.", "columns": ["x from the core's middle (Å)", "y", "the clean site's volume (% over the crystal's)", "nearest atoms", "binding (eV)"], "rows": [[2.2, 2.0, 0.0, "3 Ga at 1.84–1.90 Å", 3.73], [-0.1, 3.2, -0.1, "3 Ga at 1.87–2.02 Å", 3.5], [-1.8, 0.4, -1.7, "3 Ga at 1.84–1.96 Å", 3.43], [-2.2, 0.6, -1.3, "3 Ga at 1.83–1.89 Å", 3.13], [1.2, 1.0, 2.6, "1 N + 1 Ga at 1.44–1.89 Å", 3.11], [1.8, 0.9, 1.0, "3 Ga at 1.81–2.16 Å", 3.06], [-0.8, -0.4, 0.1, "3 Ga at 1.77–2.14 Å", 2.94], [0.7, 2.1, -0.2, "1 N + 1 Ga at 1.46–1.89 Å", 2.64], [-0.7, -1.2, 0.6, "3 Ga at 1.74–2.10 Å", 2.48], [0.8, -0.6, -1.9, "3 Ga at 1.86–1.97 Å", 2.48], [0.6, -1.1, 0.4, "1 N + 1 Ga at 1.44–1.81 Å", 2.4], [2.6, 1.7, -0.1, "3 Ga at 1.77–2.00 Å", 0.86]]}, "structures_in_r²SCAN": {"about": "Of the main states. Atoms are given in Å from the guest, with z along the line, and at the core y normal to {1-100}. The crystal's nearest neighbours are 1.95 Å apart. An interstitial's clean site is the six nearest atoms of the clean cell. A Löwdin charge depends on its basis, and suits only a comparison of the two places.", "clean_core": {"period_ang": 5.18, "in_5.18_ang_of_line": {"rings_of_3_4_5_or_7_atoms": {"4": 2, "7": 12}, "atoms_without_their_four_usual_neighbours": {"Ga bonded to 1 Ga and 3 N": 2, "N bonded to 3 Ga and 1 N": 2}}, "shortest_and_longest_bonds_ang": {"Ga–N": [1.88, 2.18], "Ga–Ga": [2.25, 2.25], "N–N": [1.48, 1.48]}, "least_and_greatest_bond_angle_deg": [73, 135]}, "at_the_core": {"ang_from_the_core's_middle": 2.9, "clean_site's_Voronoi_volume_percent_over_the_crystal's": 0.0, "electron's_potential_energy_at_the_clean_site_over_the_far_atoms'_eV": -0.16, "nearest_atoms": "3 Ga at 1.85–1.90 Å", "host_atoms_that_moved_over_0.3_bonds": 1, "Lowdin_charge_e": -0.7, "moment_added_to_the_cell_muB": 1.0, "guest's_Hirshfeld_moment_muB": 0.01, "charge_correction_eV": 0.05, "atoms": ["O 0.00 0.00 0.00", "Ga -0.31 -1.82 0.02", "Ga 1.31 1.03 0.90", "Ga -0.25 0.06 -1.89", "N -1.94 1.01 -1.55", "N -0.87 -0.71 2.47", "N -0.35 -1.85 1.99", "N 1.28 1.12 -2.31", "N 2.87 0.19 0.03", "N 1.31 -2.61 -0.55", "Ga -2.16 1.00 1.93", "N 1.20 2.90 0.52", "N -2.16 -2.48 -0.32", "N 1.18 1.18 2.89", "Ga 2.85 -1.71 0.34", "N -0.29 -1.75 -2.87", "Ga 2.88 0.13 -1.93", "Ga 1.26 2.90 -1.44", "Ga -3.47 0.17 -0.38"]}, "in_the_perfect_crystal": {"nearest_atoms": "1 N + 2 Ga at 1.46–1.93 Å", "host_atoms_that_moved_over_0.3_bonds": 0, "Lowdin_charge_e": -0.46, "moment_added_to_the_cell_muB": 0.0, "relaxation_volume_from_the_cell's_pressure_ang3": 10.5, "atoms": ["O 0.00 0.00 0.00", "N -0.70 0.40 1.22", "Ga -0.52 0.30 -1.72", "Ga 1.17 -0.68 1.38", "N 1.13 -0.65 -2.08", "Ga -0.59 2.28 1.41", "Ga -2.26 -0.63 1.41", "N 1.08 -2.48 0.68", "N 2.69 0.31 0.68", "Ga 1.06 -2.43 -1.29", "Ga 2.63 0.30 -1.29", "N -0.56 2.19 -1.98", "N -2.18 -0.61 -1.98", "N 1.03 3.07 0.68", "N -2.15 -2.42 0.68", "Ga 1.03 3.06 -1.28", "Ga -2.14 -2.42 -1.28"]}}, "notes_on_the_results": {"doubts": ["Atoms over two bonds from the defect moved by up to 0.5 Å, so the core has shifted or been rebuilt, and the value holds for one defect in each 10 Å of line."]}, "run_times": ["r²SCAN relaxation of the host alone in the dipole's cell, with a search for lower electronic states, in our DFT code (672 atoms): 733 s on 32 vCPUs (AMD EPYC).", "a search of a defect's sites and shapes, with the learned potential PET-MAD, 2 runs (672 atoms): 580 to 847 s each on 16 vCPUs (AMD EPYC).", "r²SCAN relaxation of the defect in the dipole's cell, with a search for lower electronic states, in our DFT code, 37 runs (673 atoms): 39 to 361 s each on one H100.", "relaxations with a learned potential, and not DFT, 18 runs (673 atoms): 9 to 26 s each on one shared H100.", "r²SCAN relaxation of the host after the guest has left, in the dipole's cell, with a search for lower electronic states, in our DFT code, 10 runs (672 atoms): 40 to 69 s each on one H100.", "HSE06 single point of the defect in the dipole's cell, with a search for lower electronic states, in our DFT code, 4 runs (673 atoms): 94 to 97 s each on one H100.", "HSE06 single point of the host alone in the dipole's cell, with a search for lower electronic states, in our DFT code (672 atoms): 83 s on one H200.", "r²SCAN relaxation of carriers that the clean core traps, in the dipole's cell, with a search for lower electronic states, in our DFT code, 8 runs (672 atoms): 875 to 9,835 s each on 32 vCPUs (AMD EPYC, AMD EPYC 9755, Intel Xeon).", "HSE06 single point of carriers that the clean core traps, in the dipole's cell, with a search for lower electronic states, in our DFT code (672 atoms): 83 s on one H200.", "HSE06 single point of carriers that the clean core traps, in the dipole's cell, with a search for lower electronic states, in our DFT code, which lacked memory, which ended unfinished, 2 runs: 1,740 to 2,451 s each on 60 vCPUs (AMD EPYC).", "HSE06 single point of carriers that the clean core traps, in the dipole's cell, with a search for lower electronic states, in our DFT code, 2 runs (672 atoms): 4,085 to 4,305 s each on 32 vCPUs (Intel Xeon).", "dielectric-dependent r²SCAN hybrid single point of the defect in the dipole's cell, with a search for lower electronic states, in our DFT code (673 atoms): 116 s on one H100.", "dielectric-dependent r²SCAN hybrid single point of the host alone in the dipole's cell, with a search for lower electronic states, in our DFT code (672 atoms): 111 s on one H100.", "r²SCAN relaxation of the host alone in the perfect supercell, with a search for lower electronic states, in our DFT code (672 atoms): 531 s on 32 vCPUs (AMD EPYC).", "r²SCAN relaxation of the defect in the perfect supercell, with a search for lower electronic states, in our DFT code, 24 runs (673 atoms): 39 to 332 s each on one H100.", "HSE06 single point of the defect in the perfect supercell, with a search for lower electronic states, in our DFT code, 4 runs (673 atoms): 84 to 99 s each on one H100.", "HSE06 single point of the host alone in the perfect supercell, with a search for lower electronic states, in our DFT code (672 atoms): 81 s on one H100.", "dielectric-dependent r²SCAN hybrid single point of the defect in the perfect supercell, with a search for lower electronic states, in our DFT code (673 atoms): 108 s on one H100.", "dielectric-dependent r²SCAN hybrid single point of the host alone in the perfect supercell, with a search for lower electronic states, in our DFT code (672 atoms): 99 s on one H200."]}